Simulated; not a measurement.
{"formula": "CaF2", "space_group": "Fm-3m", "property": "a dopant's or impurity's charge states, levels and formation energy", "of": {"defect": "Nb on Ca's site"}, "series": ["Guests on Ca's site in CaF2 (Fm-3m)", "Nb on Ca's site in different crystals"], "results": {"r²SCAN": {"method": {"name": "r²SCAN supercell at one k-point, searched from several starting structures in PBEsol, corrected for its size, and set against HSE06's band edges, with the energies of the states that are stable or nearly so from a larger supercell of 117 atoms", "program": "VASP 6.6.1 for the supercells and the alignment of the band edges, and our DFT code for the host's permittivities, gap in HSE06 and competing phases, with our own scripts for the search, the relaxations and the size correction", "known_error": "As it's run here, against 33 measured levels of 4d and 5d metals on a site (21 in Si or Ge), this method was 0.18 eV off on average, or 14% of the gap (35% at worst), and mostly too high, where guessing mid-gap is 26% off. Any that it didn't find in the gap (5) count as at its edge. That passed our mark. The tests of the method as it's run here weren't blind: the calculation, and our rules for which values count, were refined after results on those cases had been seen, though nothing was fitted to them. Formation energies were checked only for 8 interstitial 3d metals in Si, and were 0.43 eV (16%) from measured ones on average, and mostly too low.", "formation_energies": "They are VASP's, all raised by 0.01 eV, which is our DFT code's difference from it on single points at a charge of +1, each with its own elements. That is because VASP's PAW files here are lighter. At a charge of +3 the shifted energy still lies about 0.22 eV above our DFT code's."}, "values": {"host_band_gap_in_HSE06_eV": 9.44, "stable_charges": [3, 2, 1, 0, -1], "transition_levels": [{"charges": "+3/+2", "above_valence_band_eV": 3.51, "below_conduction_band_eV": 5.94}, {"charges": "+2/+1", "above_valence_band_eV": 4.43, "below_conduction_band_eV": 5.02}, {"charges": "+1/0", "above_valence_band_eV": 8.06, "below_conduction_band_eV": 1.38}, {"charges": "0/-1", "above_valence_band_eV": 9.02, "below_conduction_band_eV": 0.42}], "formation_energy_with_fermi_level_at_valence_band_top_eV": {"+3": -13.28, "+2": -9.77, "+1": -5.34, "0": 2.72, "-1": 11.74}, "formation_energy_with_fermi_level_in_mid_gap_eV": -0.62, "growth_for_these_energies": {"favours_the_defect": "most", "chemical_potentials_from_elements_at_0_K_eV": {"Nb": 0.0, "Ca": -4.25}, "in_equilibrium_with": ["elemental Nb", "solid Nb₂F₅ from the Materials Project"]}, "unpaired_electrons": {"+3": 0, "+2": 1, "+1": 2, "0": 1, "-1": 0}}, "bader_charges": {"method": "Bader's partition of r²SCAN's density in our DFT code, on VASP's structures and spins, in units of e. They are usually much smaller than formal charges.", "by_the_cell's_charge": {"+3": {"guest": 3.21, "atom_that_it_replaces": 1.69, "nearest_neighbours": [{"element": "F", "count": 8, "mean_charge": -0.73, "in_the_perfect_crystal": -0.85}]}, "+2": {"guest": 2.76, "atom_that_it_replaces": 1.69, "nearest_neighbours": [{"element": "F", "count": 8, "mean_charge": -0.78, "in_the_perfect_crystal": -0.85}]}, "+1": {"guest": 2.24, "atom_that_it_replaces": 1.69, "nearest_neighbours": [{"element": "F", "count": 8, "mean_charge": -0.82, "in_the_perfect_crystal": -0.85}]}, "0": {"guest": 1.65, "atom_that_it_replaces": 1.69, "nearest_neighbours": [{"element": "F", "count": 8, "mean_charge": -0.84, "in_the_perfect_crystal": -0.85}]}, "−1": {"guest": 1.09, "atom_that_it_replaces": 1.69, "nearest_neighbours": [{"element": "F", "count": 8, "mean_charge": -0.86, "in_the_perfect_crystal": -0.85}]}}}, "second_code": {"method": "Our DFT code repeated the stable states in r²SCAN as single points on VASP's structures and spins, with its own PAW files and its own energies of the elements. It then searched each for a lower electronic state, with the spin free and the atoms held. The structures, the band edges, any change in a larger supercell and any hydrogen-like estimate are taken from the first calculation, so those aren't checked.", "levels_above_valence_band": {"(+3/+2)": {"VASP_eV": 3.51, "dft_eV": 3.6, "difference_as_percent_of_the_gap": 1.0}, "(+2/+1)": {"VASP_eV": 4.43, "dft_eV": 4.56, "difference_as_percent_of_the_gap": 1.4}, "(+1/0)": {"VASP_eV": 8.06, "dft_eV": 8.08, "difference_as_percent_of_the_gap": 0.2}, "(0/−1)": {"VASP_eV": 9.02, "dft_eV": 9.0, "difference_as_percent_of_the_gap": -0.2}}, "formation_energy_from_the_elements_in_mid_gap": {"VASP_eV": 3.62, "dft_eV": 3.63, "difference_as_percent": 0.3}, "search_by_charge": {"+3": "It found no state more than 0.05 eV lower.", "+2": "It found no state more than 0.05 eV lower.", "+1": "It found no state more than 0.05 eV lower.", "0": "It found no state more than 0.05 eV lower.", "−1": "It found no state more than 0.05 eV lower."}}, "g0w0": {"method": "Our DFT code ran G₀W₀ from r²SCAN, without spin–orbit coupling, on the host's own cell, with a k-mesh of 4×4×4, and on the defect's closed shells, with the supercell's 60 sites and one k-point. A closed shell's quasiparticle gives the level with the atoms held, and our own code corrects that for the cell's size, taking its charge as a point. VASP's energy of the relaxation that follows is added where an electron leaves, and subtracted where one arrives. A level that takes several electrons at once is the mean of its steps. These levels weren't converged in the cell's size or checked against measurements, and a d or f level can depend strongly on the functional from which G₀W₀ starts.", "host's_gap_eV": 11.57, "levels": {"(+3/+2)": {"r²SCAN's_level_as_percent_of_HSE06's_gap": 37, "G₀W₀'s_level_above_its_valence_band_eV": 4.54, "as_percent_of_its_gap": 39, "steps": [{"from_charge": 3, "to_charge": 2, "G₀W₀'s_level_with_the_atoms_held_eV": 6.57, "r²SCAN's_relaxation_energy_eV": 1.52, "change_in_a_larger_supercell_eV": -0.52}]}, "(0/−1)": {"r²SCAN's_level_as_percent_of_HSE06's_gap": 96, "doubt": "Our DFT code warned of this quasiparticle, or it mixes several of r²SCAN's orbitals.", "G₀W₀'s_level_above_its_valence_band_eV": 11.08, "as_percent_of_its_gap": 96, "steps": [{"from_charge": -1, "to_charge": 0, "G₀W₀'s_level_with_the_atoms_held_eV": 9.73, "r²SCAN's_relaxation_energy_eV": 1.35}]}}}}, "HSE06": {"method": {"name": "HSE06 supercell at one k-point, with the atoms relaxed from where r²SCAN left them after a search in PBEsol, and corrected for its size, with r²SCAN's changes of energy in a larger supercell of 117 atoms", "program": "Our DFT code, after the semilocal runs in VASP 6.6.1, with our own scripts for the search, the relaxations and the size correction", "known_error": "As it's run here, against 33 measured levels of 4d and 5d metals on a site (21 in Si or Ge), this method was 0.12 eV off on average, or 10% of the gap (32% at worst), and mostly too high, where guessing mid-gap is 26% off. Any that it didn't find in the gap (6) count as at its edge. That passed our mark. The tests of the method as it's run here weren't blind: the calculation, and our rules for which values count, were refined after results on those cases had been seen, though nothing was fitted to them."}, "values": {"host_band_gap_eV": 9.44, "stable_charges": [3, 2, 1, 0, -1], "transition_levels": [{"charges": "+3/+2", "above_valence_band_eV": 3.48, "below_conduction_band_eV": 5.96}, {"charges": "+2/+1", "above_valence_band_eV": 4.68, "below_conduction_band_eV": 4.76}, {"charges": "+1/0", "above_valence_band_eV": 8.08, "below_conduction_band_eV": 1.37}, {"charges": "0/-1", "above_valence_band_eV": 9.16, "below_conduction_band_eV": 0.28}], "capture_of_a_carrier": {"charge_before": 2, "captures": "electron", "zero_phonon_line_eV": 4.76, "relaxation_energy_eV": 2.42, "mean_phonon_energy_meV": 46, "huang_rhys_factor": 52.3, "classical_barrier_to_nonradiative_capture_eV": 0.56, "emission_peak_if_radiative_eV": 2.34, "emission_width_at_300_K_eV": 0.93}}}, "DD-RSH-CAM": {"method": {"name": "DD-RSH-CAM supercell at one k-point, with the atoms relaxed from where r²SCAN left them after a search in PBEsol, and corrected for its size, with r²SCAN's changes of energy in a larger supercell of 117 atoms", "program": "Our DFT code, after the semilocal runs in VASP 6.6.1, with our own scripts for the search, the relaxations and the size correction", "known_error": "As it's run here, against 31 measured levels of 4d and 5d metals on a site (21 in Si or Ge), this method was 0.17 eV off on average, or 13% of the gap (32% at worst), and mostly too high, where guessing mid-gap is 25% off. Any that it didn't find in the gap (6) count as at its edge. That passed our mark. It gave no value for 2 more. The tests of the method as it's run here weren't blind: the calculation, and our rules for which values count, were refined after results on those cases had been seen, though nothing was fitted to them."}, "values": {"host_band_gap_eV": 13.34, "stable_charges": [3, 2, 1, 0, -1], "transition_levels": [{"charges": "+3/+2", "above_valence_band_eV": 5.89, "below_conduction_band_eV": 7.45}, {"charges": "+2/+1", "above_valence_band_eV": 7.36, "below_conduction_band_eV": 5.98}, {"charges": "+1/0", "above_valence_band_eV": 10.99, "below_conduction_band_eV": 2.36}, {"charges": "0/-1", "above_valence_band_eV": 12.21, "below_conduction_band_eV": 1.13}], "capture_of_a_carrier": {"charge_before": 1, "captures": "hole", "zero_phonon_line_eV": 7.36, "relaxation_energy_eV": 2.21, "mean_phonon_energy_meV": 55, "huang_rhys_factor": 40.2, "classical_barrier_to_nonradiative_capture_eV": 3.01, "emission_peak_if_radiative_eV": 5.16, "emission_width_at_300_K_eV": 0.92}}}}, "formation_energy_from_the_elements_in_mid_gap": {"about": "The guest comes from its element at 0 K, and any atom that it replaces returns to its own, so no compound limits their chemical potentials. The Fermi level is in the middle of HSE06's gap, and each method has its own lowest charge there. The elements have r²SCAN's structures and magnetic orders in each method, but for weak moments and moves worth under 0.05 eV, and any change that r²SCAN found in a larger supercell is added in each. Unless it's noted otherwise, the r²SCAN and rev-vdW-DF2 values are VASP's, shifted by our DFT code's difference from it on single points in r²SCAN. The HSE06 value comes from the same code and supercells as its levels, with no dispersion forces. The rev-vdW-DF2 value comes from single points in VASP on r²SCAN's structures and spins, at each charge within 0.5 eV of the lowest in r²SCAN. HSE06's and rev-vdW-DF2's formation energies haven't been checked against measurements. HSE06's value rests on elemental Nb, and a hybrid is poorly suited to a metal with partly filled d bands.", "r²SCAN": {"program": "VASP, shifted towards our DFT code", "charge": 1, "energy_eV": 3.63}, "HSE06": {"program": "our DFT code", "charge": 1, "energy_eV": 3.3, "by_charge_with_fermi_level_at_valence_band_top_eV": {"+3": -9.59, "+2": -6.11, "+1": -1.42, "0": 6.65, "−1": 15.82}}, "rev-vdW-DF2": {"program": "VASP, shifted towards our DFT code", "charge": 1, "energy_eV": 4.31}, "agreement": {"on_the_sign": "they agree", "spread_eV": 1.01, "spread_as_percent_of_the_mean_size": 27}}, "explaining_quantities": {"about": "These are for the first supercell, and the charges that came out stable, except those whose energy is only an estimate. Each functional relaxes from the last one's structure, and stops once it's predicted to gain under 8 meV more (16 in r²SCAN, after its first step), so distances may be a few hundredths of an Å off its own minimum, or still the last one's. One k-point can split bonds that should be equal, by as much as 6% for a soft centre in a narrow gap, and so a splitting of that size doesn't show a real distortion. A guest's move off its site may be false too. Orbitals are Kohn–Sham ones at the supercell's one k-point, which misses the band edges, and count from that functional's own valence-band top with no correction for the cell's charge, so they aren't transition levels. The nearest atoms needn't all be bonded.", "host_band_edges_on_r²SCAN's_structure_with_the_mean_potentials_aligned": {"r²SCAN": {"valence_band_top_eV": 0.0, "conduction_band_bottom_eV": 8.04}, "HSE06": {"valence_band_top_eV": -1.04, "conduction_band_bottom_eV": 8.41}}, "host_static_permittivity_in_r²SCAN_principal_values": [7.2, 7.2, 7.2], "r²SCAN": {"moments_and_shares": "within VASP's atomic spheres", "nearest_atoms_of_the_replaced_atom_Å": {"F": [2.35, 2.35, 2.35, 2.35, 2.35, 2.35, 2.35, 2.35]}, "by_charge": {"+3": {"nearest_atoms_Å": {"F": [1.97, 1.97, 1.97, 1.97, 2.04, 2.04, 2.05, 2.05]}, "guest_off_its_site_Å": 0.01, "largest_move_of_a_host_atom_Å": 0.69, "the_cell's_moment_μB": 0, "highest_filled_orbital": {"eV": -0.22, "percent_on_the_guest": 0}, "lowest_empty_orbital": {"eV": 4.17, "percent_on_the_guest": 83}}, "+2": {"nearest_atoms_Å": {"F": [2.07, 2.07, 2.08, 2.08, 2.12, 2.12, 2.12, 2.12]}, "guest_off_its_site_Å": 0.02, "largest_move_of_a_host_atom_Å": 0.53, "the_cell's_moment_μB": 1, "moment_on_the_guest_μB": 0.82, "highest_filled_orbital": {"eV": 3.83, "percent_on_the_guest": 86}, "lowest_empty_orbital": {"eV": 4.98, "percent_on_the_guest": 84}}, "+1": {"nearest_atoms_Å": {"F": [2.22, 2.22, 2.22, 2.22, 2.22, 2.22, 2.22, 2.22]}, "guest_off_its_site_Å": 0.0, "largest_move_of_a_host_atom_Å": 0.14, "the_cell's_moment_μB": 2, "moment_on_the_guest_μB": 1.61, "highest_filled_orbital": {"eV": 4.33, "percent_on_the_guest": 89}, "lowest_empty_orbital": {"eV": 7.24, "percent_on_the_guest": 90}}, "0": {"nearest_atoms_Å": {"F": [2.32, 2.32, 2.32, 2.32, 2.32, 2.32, 2.32, 2.32]}, "guest_off_its_site_Å": 0.0, "largest_move_of_a_host_atom_Å": 0.05, "the_cell's_moment_μB": 1, "moment_on_the_guest_μB": 0.79, "highest_filled_orbital": {"eV": 7.16, "percent_on_the_guest": 90}, "lowest_empty_orbital": {"eV": 7.9, "percent_on_the_guest": 89}}, "-1": {"nearest_atoms_Å": {"F": [2.42, 2.42, 2.42, 2.42, 2.44, 2.44, 2.44, 2.44]}, "guest_off_its_site_Å": 0.09, "largest_move_of_a_host_atom_Å": 0.12, "the_cell's_moment_μB": 0, "highest_filled_orbital": {"eV": 7.52, "percent_on_the_guest": 89}, "lowest_empty_orbital": {"eV": 8.53, "percent_on_the_guest": 9}}}}, "HSE06": {"moments_and_shares": "Hirshfeld's and Voronoi's, in our DFT code", "nearest_atoms_of_the_replaced_atom_Å": {"F": [2.35, 2.35, 2.35, 2.35, 2.35, 2.35, 2.35, 2.35]}, "by_charge": {"+3": {"nearest_atoms_Å": {"F": [1.96, 1.96, 1.96, 1.96, 2.04, 2.04, 2.04, 2.04]}, "guest_off_its_site_Å": 0.01, "largest_move_of_a_host_atom_Å": 0.7, "the_cell's_moment_μB": 0, "highest_filled_orbital": {"eV": -0.22, "percent_on_the_guest": 0}, "lowest_empty_orbital": {"eV": 5.88, "percent_on_the_guest": 69}}, "+2": {"nearest_atoms_Å": {"F": [2.06, 2.06, 2.07, 2.07, 2.11, 2.11, 2.11, 2.11]}, "guest_off_its_site_Å": 0.02, "largest_move_of_a_host_atom_Å": 0.52, "the_cell's_moment_μB": 1, "moment_on_the_guest_μB": 0.84, "highest_filled_orbital": {"eV": 4.14, "percent_on_the_guest": 72}, "lowest_empty_orbital": {"eV": 6.9, "percent_on_the_guest": 70}}, "+1": {"nearest_atoms_Å": {"F": [2.2, 2.2, 2.2, 2.2, 2.2, 2.2, 2.2, 2.2]}, "guest_off_its_site_Å": 0.0, "largest_move_of_a_host_atom_Å": 0.15, "the_cell's_moment_μB": 2, "moment_on_the_guest_μB": 1.69, "highest_filled_orbital": {"eV": 4.8, "percent_on_the_guest": 76}, "lowest_empty_orbital": {"eV": 9.06, "percent_on_the_guest": 71}}, "0": {"nearest_atoms_Å": {"F": [2.32, 2.32, 2.32, 2.32, 2.32, 2.32, 2.32, 2.32]}, "guest_off_its_site_Å": 0.0, "largest_move_of_a_host_atom_Å": 0.04, "the_cell's_moment_μB": 1, "moment_on_the_guest_μB": 0.85, "highest_filled_orbital": {"eV": 7.63, "percent_on_the_guest": 75}, "lowest_empty_orbital": {"eV": 9.74, "percent_on_the_guest": 64}}, "-1": {"nearest_atoms_Å": {"F": [2.45, 2.45, 2.45, 2.45, 2.45, 2.45, 2.45, 2.45]}, "guest_off_its_site_Å": 0.03, "largest_move_of_a_host_atom_Å": 0.12, "the_cell's_moment_μB": 0, "highest_filled_orbital": {"eV": 8.07, "percent_on_the_guest": 72}, "lowest_empty_orbital": {"eV": 9.91, "percent_on_the_guest": 4}}}}, "DD-RSH-CAM": {"moments_and_shares": "Hirshfeld's and Voronoi's, in our DFT code", "nearest_atoms_of_the_replaced_atom_Å": {"F": [2.35, 2.35, 2.35, 2.35, 2.35, 2.35, 2.35, 2.35]}, "by_charge": {"+3": {"nearest_atoms_Å": {"F": [1.94, 1.94, 1.94, 1.94, 2.01, 2.02, 2.02, 2.02]}, "guest_off_its_site_Å": 0.0, "largest_move_of_a_host_atom_Å": 0.72, "the_cell's_moment_μB": 0, "highest_filled_orbital": {"eV": -0.22, "percent_on_the_guest": 0}, "lowest_empty_orbital": {"eV": 10.22, "percent_on_the_guest": 69}}, "+2": {"nearest_atoms_Å": {"F": [2.04, 2.05, 2.05, 2.05, 2.08, 2.08, 2.08, 2.08]}, "guest_off_its_site_Å": 0.02, "largest_move_of_a_host_atom_Å": 0.55, "the_cell's_moment_μB": 1, "moment_on_the_guest_μB": 0.84, "highest_filled_orbital": {"eV": 4.82, "percent_on_the_guest": 73}, "lowest_empty_orbital": {"eV": 11.59, "percent_on_the_guest": 69}}, "+1": {"nearest_atoms_Å": {"F": [2.19, 2.19, 2.19, 2.19, 2.19, 2.19, 2.19, 2.19]}, "guest_off_its_site_Å": 0.0, "largest_move_of_a_host_atom_Å": 0.17, "the_cell's_moment_μB": 2, "moment_on_the_guest_μB": 1.7, "highest_filled_orbital": {"eV": 5.38, "percent_on_the_guest": 77}, "lowest_empty_orbital": {"eV": 13.61, "percent_on_the_guest": 68}}, "0": {"nearest_atoms_Å": {"F": [2.32, 2.32, 2.32, 2.32, 2.32, 2.32, 2.32, 2.32]}, "guest_off_its_site_Å": 0.0, "largest_move_of_a_host_atom_Å": 0.04, "the_cell's_moment_μB": 1, "moment_on_the_guest_μB": 0.86, "highest_filled_orbital": {"eV": 8.75, "percent_on_the_guest": 77}, "lowest_empty_orbital": {"eV": 13.87, "percent_on_the_guest": 2}}, "-1": {"nearest_atoms_Å": {"F": [2.46, 2.46, 2.46, 2.46, 2.46, 2.46, 2.46, 2.46]}, "guest_off_its_site_Å": 0.0, "largest_move_of_a_host_atom_Å": 0.11, "the_cell's_moment_μB": 0, "highest_filled_orbital": {"eV": 9.61, "percent_on_the_guest": 75}, "lowest_empty_orbital": {"eV": 13.85, "percent_on_the_guest": 3}}}}}, "structure": {"host": {"relaxed_in": "r²SCAN", "relaxed_by": "our DFT code", "cell": {"a": 5.438}, "sites": [["Ca", "4a", 0, 0, 0], ["F", "8c", 0.25, 0.25, 0.25]], "starting_structure": "a measured one from the Crystallography Open Database"}, "defect_in_r²SCAN": {"supercell_vectors_Å": [[-2.719, 5.438, 8.157], [8.157, 5.438, 2.719], [-8.157, 5.438, -2.719]], "the_16_nearest_atoms_from_the_guest_by_charge_Å": {"+3": [["F", 1.35, 0.74, -1.23], ["F", 1.24, -0.72, 1.35], ["F", -1.36, 0.73, 1.23], ["F", -1.24, -0.75, -1.34], ["F", -0.93, -1.59, 0.89], ["F", 0.95, -1.58, -0.89], ["F", 0.87, 1.59, 0.94], ["F", -0.89, 1.57, -0.96], ["Ca", -0.01, -2.8, -2.74], ["Ca", -2.74, 2.81, 0.01], ["Ca", 0.01, -2.8, 2.75], ["Ca", 2.75, 2.81, 0.0], ["Ca", -2.78, -2.82, 0.05], ["Ca", 2.79, -2.82, -0.05], ["Ca", -0.05, 2.84, -2.79], ["Ca", 0.06, 2.84, 2.8]], "+2": [["F", -1.49, -0.95, 1.08], ["F", 1.47, -0.98, -1.08], ["F", 1.45, 0.96, 1.13], ["F", -1.44, 0.99, -1.14], ["F", 0.95, -1.47, 1.19], ["F", -0.99, 1.47, 1.17], ["F", -0.98, -1.45, -1.2], ["F", 1.01, 1.45, -1.17], ["Ca", 2.73, 2.73, -0.02], ["Ca", -2.74, 2.74, 0.03], ["Ca", 2.71, -2.76, 0.0], ["Ca", -2.72, -2.76, 0.01], ["Ca", 2.8, -0.02, -2.73], ["Ca", -0.01, 2.78, -2.76], ["Ca", -2.8, -0.03, 2.75], ["Ca", -2.78, -0.01, -2.78]], "+1": [["F", 1.28, 1.28, 1.28], ["F", -1.28, 1.28, -1.28], ["F", 1.28, -1.29, 1.28], ["F", -1.28, 1.28, 1.28], ["F", -1.28, -1.28, 1.28], ["F", 1.28, -1.29, -1.28], ["F", 1.28, 1.28, -1.28], ["F", -1.28, -1.29, -1.28], ["Ca", 2.73, 0.0, 2.73], ["Ca", -2.73, 0.0, 2.72], ["Ca", 2.73, 2.73, -0.01], ["Ca", 0.01, 2.73, 2.73], ["Ca", 2.73, 0.0, -2.73], ["Ca", 0.01, -2.73, 2.73], ["Ca", -0.01, 2.73, -2.73], ["Ca", -2.73, 0.0, -2.73]], "0": [["F", 1.36, 1.31, -1.35], ["F", 1.36, -1.31, 1.34], ["F", 1.36, 1.31, 1.35], ["F", -1.36, -1.31, 1.35], ["F", 1.36, -1.31, -1.35], ["F", -1.36, 1.31, -1.34], ["F", -1.36, -1.31, -1.34], ["F", -1.36, 1.31, 1.35], ["Ca", 0.0, 2.69, -2.7], ["Ca", 0.0, 2.7, 2.7], ["Ca", 0.0, -2.69, 2.7], ["Ca", 0.0, -2.7, -2.7], ["Ca", -2.71, -2.7, 0.0], ["Ca", -2.71, 2.7, 0.0], ["Ca", 2.71, 2.7, 0.0], ["Ca", 2.71, -2.7, 0.0]], "-1": [["F", 1.45, -1.43, -1.31], ["F", 1.45, 1.43, -1.31], ["F", -1.44, 1.44, -1.31], ["F", -1.44, -1.44, -1.31], ["F", -1.39, -1.38, 1.46], ["F", 1.39, -1.38, 1.45], ["F", -1.39, 1.38, 1.45], ["F", 1.39, 1.38, 1.45], ["Ca", 0.01, -2.68, -2.61], ["Ca", 0.01, 2.69, -2.61], ["Ca", -2.69, 0.0, -2.6], ["Ca", 2.69, 0.0, -2.62], ["Ca", -2.71, -2.71, 0.09], ["Ca", -2.71, 2.71, 0.09], ["Ca", 2.72, -2.71, 0.09], ["Ca", 2.72, 2.71, 0.09]]}}}, "notes": {"on all the methods": ["Charges from +3 to −1 were calculated, in a supercell of 60 atoms whose images lie 10.2 Å apart. There, at one mean-value k-point, away from Γ, VASP relaxed 56 defect structures with PBEsol, and then, with r²SCAN, the best at each charge that the defect held. A relaxation stops, often at its first step in the second functional, once it is predicted to gain under 4 meV more in the first or 8 meV in the second (16 after its first step), and that gain is counted. One that runs out of steps may have up to 50 meV left. The size correction (after Kumagai and Oba) uses a static permittivity of 7.2. Of the structures in PBEsol, 36 began from random distortions, at charges of +3, +2, +1, 0 and −1, and one of these came to no usable end. Where PBEsol left other forms near the best there, the lowest few were relaxed in r²SCAN too. That stage, with its finds carried to nearby charges, lowered the first supercell's own state by 0.36 eV at +3. Since the first supercell's size can decide between close structures, one more of them, at a charge of −1, was relaxed in r²SCAN in a larger one too. No clearly lower state came of that.", "Only the nearest neighbours are listed, so longer bonds may be left out.", "Every value leaves out spin–orbit coupling, which in r²SCAN hardly changes the host's gap.", "The host was relaxed with its symmetry kept. On a coarser k-mesh that both codes took, VASP's gap with the supercell's PAW files differs from our DFT code's in HSE06 by −0.006 eV (−0.1%), and in DD-RSH-CAM by −0.030 eV (−0.2%).", "DD-RSH-CAM's share of exact exchange comes from the electronic permittivity in r²SCAN, and wasn't made self-consistent. Fitted to the screening in the random-phase approximation on r²SCAN's bands, its inverse range is 1.51 Å⁻¹.", "The search can still miss a lower structure. In 91 settled defects of a random sample, twelve further random starting structures at each charge that they held lowered the least energy at some Fermi level by over 0.1 eV in 11, in r²SCAN's first supercell. The median of those falls was 0.4 eV (17% of the gap), and the largest 1.9 eV. Counting unstable charges too, 27 of 424 states fell by over 0.1 eV. This record's values include no such further random structures.", "At a charge of +3, the stage with random starts replaced the search's earlier state, for a gain of under 0.5 eV. That earlier state didn't go on to any larger supercell or hybrid, where it could be the lower. ", "To scale any error here, 0.1 eV is 1.1% of this crystal's gap in HSE06. The tests and other runs of ours that the methods' notes cite mostly used earlier builds of the programs."], "on r²SCAN": ["Aligned by the mean electrostatic potential, HSE06's valence-band top lies 1.04 eV below r²SCAN's, and its conduction-band bottom 0.37 eV above r²SCAN's, whose gap is 8.04 eV with the supercell's settings. Unless it is said below, a deep level stays put while those edges move, so its depth changes by that edge's shift.", "With r²SCAN, VASP also relaxed the states that are stable or nearly so in a larger supercell, of 117 atoms whose images lie 12.8 Å apart, and corrected them likewise. That changed their energies by +0.57 eV at +3, +0.05 eV at +2, 0.00 eV at +1, 0.00 eV at 0 and 0.00 eV at −1. The results include those changes, while the structures and the relaxation that follows a capture are the first cell's. Any other charge takes the change of the nearest one that was repeated. Counting from the valence-band top, the first cell alone gave (+3/+2) at 4.02 eV; (+2/+1) at 4.48 eV; (+1/0) at 8.06 eV; (0/−1) at 9.02 eV. A still larger cell might move (+3/+2) by up to as much again, either way.", "At a charge of +3, it has 8 F at 1.97 to 2.05 Å, where Ca had 8 F at 2.35 Å. At a charge of +2, with one unpaired electron and 95% of the atoms' spin on one Nb, it has 8 F at 2.07 to 2.12 Å, where Ca had 8 F at 2.35 Å. At a charge of +1, with two unpaired electrons and 95% of the atoms' spin on one Nb, it has 8 F at 2.22 Å, where Ca had 8 F at 2.35 Å. At a charge of 0, with one unpaired electron and 95% of the atoms' spin on one Nb, it has 8 F at 2.32 Å, where Ca had 8 F at 2.35 Å. At a charge of −1, it has 8 F at 2.43 Å, where Ca had 8 F at 2.35 Å.", "Of that relaxation, 0.62 eV is the correction for the cell's size, mostly for the ions' polarisation beyond it. The motion and its forces are only those within the cell. By the forces that set off that motion, the phonons' mean energy is 42 meV, and so the Huang–Rhys factor is 58. That makes the band 0.76 eV wide at half its height in the cold, and 0.93 eV at 300 K. The two states' parabolas cross 0.65 eV up, which is the classical barrier to capture without light. Any error in HSE06's gap passes into these energies. Stiff modes rule the phonons' mean energy, so the Huang–Rhys factor is a lower bound. This isn't the light of a transition within Nb's own d or f shells, which wasn't calculated. In our tests of an earlier version of this method in GaN, emission peaks were 0.15 to 0.9 eV too low, or 4 to 26% of its gap.", "Where Nb has a partly filled d or f shell, its levels are less sure, since r²SCAN misplaces such a shell.", "F₂ is taken as no richer than at 1000 K and 1 bar, and all else is at 0 K. With the Fermi level less than 5.34 eV above the valence-band top its energy is below zero, so it would form until it had pushed the Fermi level back.", "The size correction reaches 2.5 eV in the first supercell, so the energy at a charge of +3 is less sure. HSE06 often makes so wide a gap too narrow, by a few tenths of an eV or, in the widest, by over 2 eV, so levels may lie further from one edge or both than is given, and one just inside the true gap may be missed. The edges' error also passes into the formation energies of charged states, and of those with a shallow or localised carrier.", "The chemical potentials rest on energies at 0 K in r²SCAN, by our DFT code, of the elements, the host and any competing phases, each relaxed within its symmetry and searched for lower magnetic states in small cells. Those phases were picked from lists of known and predicted crystals by earlier calculations and learned potentials' estimates, so one may have been missed. Unmeasured cells that seem to be only the host with a little of the guest weren't counted."], "on HSE06": ["Our DFT code then relaxed the perfect cell and five of the defect's structures in HSE06, on the same lattice. The perfect cell's atoms hardly moved. The valence-band top is the perfect cell's highest level, moved by HSE06's step from its k-point to the true top, and the gap of 9.4 eV is HSE06's by our DFT code.", "At each structure's end our DFT code searched for a lower electronic state, with the net spin free. The atoms were held in that search, so it can miss a state that is lower only once they have moved. For the states that count it found none more than 0.03 eV lower.", "With r²SCAN, VASP also relaxed the states that are stable or nearly so in a larger supercell, of 117 atoms whose images lie 12.8 Å apart, and corrected them likewise. That changed their energies by +0.57 eV at +3, +0.05 eV at +2, 0.00 eV at +1, 0.00 eV at 0 and 0.00 eV at −1. HSE06 wasn't run in that cell, and its energies at those charges are given the same changes. A still larger cell might move a level by up to as much again, either way. Any other charge takes the change of the nearest one that was repeated.", "As the Fermi level rises through the gap, the defect's charge goes from +3 to +2, then +1, then 0, then −1. (+3/+2) lies 3.48 eV above the valence-band top and 5.96 eV below the conduction-band bottom. (+2/+1) lies 4.68 eV above the valence-band top and 4.76 eV below the conduction-band bottom. (+1/0) lies 8.08 eV above the valence-band top and 1.37 eV below the conduction-band bottom. (0/−1) lies 9.16 eV above the valence-band top and 0.28 eV below the conduction-band bottom.", "Counting from the valence-band top, the study from r²SCAN's energies, in the same gap, has (+3/+2) at 3.51 eV; (+2/+1) at 4.43 eV; (+1/0) at 8.06 eV; (0/−1) at 9.02 eV.", "At a charge of +3, it has 8 F at 1.96 to 2.04 Å, where Ca had 8 F at 2.35 Å. At a charge of +2, with one unpaired electron and 84% of the atoms' spin on one Nb, it has 8 F at 2.06 to 2.11 Å, where Ca had 8 F at 2.35 Å. At a charge of +1, with two unpaired electrons and 84% of the atoms' spin on one Nb, it has 8 F at 2.20 Å, where Ca had 8 F at 2.35 Å. At a charge of 0, with one unpaired electron and 85% of the atoms' spin on one Nb, it has 8 F at 2.32 Å, where Ca had 8 F at 2.35 Å. At a charge of −1, it has 8 F at 2.45 Å, where Ca had 8 F at 2.35 Å.", "The defect's own relaxation in HSE06 gained 0.02 eV at +3, 0.03 eV at +2, 0.02 eV at +1, 0.01 eV at 0 and 0.03 eV at −1.", "At a charge of +2 the defect can capture an electron from the conduction-band bottom, which frees 4.76 eV. The atoms then move, by 5.2 amu^½ Å in mass-weighted distance, and give 2.42 eV to phonons, so the emission peaks at 2.34 eV. Of that relaxation, 0.60 eV is the correction for the cell's size, mostly for the ions' polarisation beyond it. The motion and its forces are only those within the cell. By the forces that set off that motion, the phonons' mean energy is 46 meV, and so the Huang–Rhys factor is 52. That makes the band 0.79 eV wide at half its height in the cold, and 0.93 eV at 300 K. The two states' parabolas cross 0.56 eV up, which is the classical barrier to capture without light. Any error in HSE06's gap passes into these energies. Stiff modes rule the phonons' mean energy, so the Huang–Rhys factor is a lower bound. This isn't the light of a transition within Nb's own d or f shells, which wasn't calculated. This hybrid's light, as it's calculated here, wasn't checked against measurement.", "Where Nb has a partly filled d or f shell, its levels are less sure, since its starting structures and spins come from semilocal functionals, and a hybrid too can misplace such a shell.", "HSE06 often makes so wide a gap too narrow, by a few tenths of an eV or, in the widest, by over 2 eV, so levels may lie further from one edge or both than is given, and one just inside the true gap may be missed."], "on DD-RSH-CAM": ["Our DFT code then relaxed the perfect cell and five of the defect's structures in DD-RSH-CAM, on the same lattice. The perfect cell's atoms hardly moved. The valence-band top is the perfect cell's highest level, moved by DD-RSH-CAM's step from its k-point to the true top, and the gap of 13.3 eV is DD-RSH-CAM's by our DFT code. DD-RSH-CAM's share of exact exchange falls from 100% at short range to 46% at long range, which is the inverse of the crystal's electronic permittivity, and is half way between at 0.3 Å.", "At each structure's end our DFT code searched for a lower electronic state, with the net spin free. The atoms were held in that search, so it can miss a state that is lower only once they have moved. For the states that count it found none more than 0.03 eV lower.", "With r²SCAN, VASP also relaxed the states that are stable or nearly so in a larger supercell, of 117 atoms whose images lie 12.8 Å apart, and corrected them likewise. That changed their energies by +0.57 eV at +3, +0.05 eV at +2, 0.00 eV at +1, 0.00 eV at 0 and 0.00 eV at −1. DD-RSH-CAM wasn't run in that cell, and its energies at those charges are given the same changes. A still larger cell might move a level by up to as much again, either way. Any other charge takes the change of the nearest one that was repeated.", "As the Fermi level rises through the gap, the defect's charge goes from +3 to +2, then +1, then 0, then −1. (+3/+2) lies 5.89 eV above the valence-band top and 7.45 eV below the conduction-band bottom. (+2/+1) lies 7.36 eV above the valence-band top and 5.98 eV below the conduction-band bottom. (+1/0) lies 10.99 eV above the valence-band top and 2.36 eV below the conduction-band bottom. (0/−1) lies 12.21 eV above the valence-band top and 1.13 eV below the conduction-band bottom.", "Counting from the valence-band top, the study from r²SCAN's energies, in HSE06's gap of 9.4 eV, has (+3/+2) at 3.51 eV; (+2/+1) at 4.43 eV; (+1/0) at 8.06 eV; (0/−1) at 9.02 eV.", "At a charge of +3, it has 8 F at 1.94 to 2.02 Å, where Ca had 8 F at 2.35 Å, and 8 F atoms have moved 0.7 Å off their sites. At a charge of +2, with one unpaired electron and 84% of the atoms' spin on one Nb, it has 8 F at 2.04 to 2.08 Å, where Ca had 8 F at 2.35 Å. At a charge of +1, with two unpaired electrons and 85% of the atoms' spin on one Nb, it has 8 F at 2.19 Å, where Ca had 8 F at 2.35 Å. At a charge of 0, with one unpaired electron and 86% of the atoms' spin on one Nb, it has 8 F at 2.32 Å, where Ca had 8 F at 2.35 Å. At a charge of −1, it has 8 F at 2.46 Å, where Ca had 8 F at 2.35 Å.", "The defect's own relaxation in DD-RSH-CAM gained 0.14 eV at +3, 0.10 eV at +2, 0.05 eV at +1, 0.01 eV at 0 and 0.07 eV at −1.", "At a charge of +1 the defect can capture a hole from the valence-band top, which frees 7.36 eV. The atoms then move, by 5.6 amu^½ Å in mass-weighted distance, and give 2.21 eV to phonons, so the emission peaks at 5.16 eV. Of that relaxation, 0.99 eV is the correction for the cell's size, mostly for the ions' polarisation beyond it. The motion and its forces are only those within the cell. By the forces that set off that motion, the phonons' mean energy is 55 meV, and so the Huang–Rhys factor is 40. That makes the band 0.82 eV wide at half its height in the cold, and 0.92 eV at 300 K. The two states' parabolas cross 3.0 eV up, which is the classical barrier to capture without light. Any error in DD-RSH-CAM's gap passes into these energies. Stiff modes rule the phonons' mean energy, so the Huang–Rhys factor is a lower bound. This isn't the light of a transition within Nb's own d or f shells, which wasn't calculated. This hybrid's light, as it's calculated here, wasn't checked against measurement.", "Where Nb has a partly filled d or f shell, its levels are less sure, since its starting structures and spins come from semilocal functionals, and a hybrid too can misplace such a shell.", "In our tests on seven alkali halides, DD-RSH-CAM's gap was within 0.45 eV of the measured one in five, and 0.8 and 1.3 eV too wide in the two fluorides. So this gap may be too wide, and levels may lie nearer one edge or both than is given."]}, "run_times": ["HSE06 single point, with a search for lower states, in our DFT code, 2 runs (60 atoms): 194 to 642 s each on 8 vCPUs (AMD EPYC, Intel Xeon).", "HSE06 relaxation, with a search for lower states, in our DFT code, 6 runs (60 atoms): 82 to 5,617 s each on 8 vCPUs (AMD EPYC, Intel Xeon).", "HSE06 band edges of the host in our DFT code (3 atoms): 7 s on 16 vCPUs (AMD EPYC).", "DD-RSH-CAM single point, with a search for lower states, in our DFT code, 2 runs (60 atoms): 270 to 3,289 s each on 8 vCPUs (AMD EPYC, Intel Xeon).", "DD-RSH-CAM relaxation, with a search for lower states, in our DFT code, 6 runs (60 atoms): 139 to 21,844 s each on 8 vCPUs (AMD EPYC, Intel Xeon).", "DD-RSH-CAM band edges of the host in our DFT code (3 atoms): 8 s on 16 vCPUs (AMD EPYC).", "HSE06 single point of a reference in our DFT code, 2 runs (1 atoms): 13 to 20 s each on 8 vCPUs (AMD EPYC).", "r²SCAN single point, with a search for lower states, in our DFT code, 6 runs (60 atoms): 30 to 275 s each on 8 vCPUs (AMD EPYC, Intel Xeon).", "r²SCAN single point of a reference in our DFT code, 2 runs (1 atoms): 3 to 15 s each on 8 vCPUs (AMD EPYC, Intel Xeon).", "G₀W₀ of the host in our DFT code (3 atoms): 6 s on 16 vCPUs (AMD EPYC).", "G₀W₀ of a doped supercell in our DFT code, 2 runs (60 atoms): 62 to 73 s each on 16 vCPUs (AMD EPYC)."]}